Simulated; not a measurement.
{"formula": "Y2AuGe", "space_group": "P2_1/m", "property": "plasma frequency and Fermi velocity", "method": {"name": "r²SCAN", "program": "The DFT code and BoltzTraP2 26.3.1", "known_error": "In our tests on 28 metals, its plasma frequencies missed the measured ones by 13% in the median and were mostly too high, most of all in the magnets Fe and FeSn, at 1.7 and 2.6 times the measured."}, "notes": ["BoltzTraP2 interpolated the bands from 818 irreducible k-points. The sums over the Fermi surface are at 300 K, without spin–orbit coupling. The plasma frequency is Drude's, unscreened. All electrons are taken to have one mean free path λ, which isn't calculated. Correlations that make electrons heavier are left out."], "structure": {"cell": {"a": 5.841, "b": 4.294, "c": 8.077, "beta": 110.23}, "sites": [["Y", "2e", 0.2209, 0.25, 0.4279], ["Y", "2e", 0.2221, 0.25, 0.932], ["Au", "2e", 0.6717, 0.25, 0.7931], ["Ge", "2e", 0.669, 0.25, 0.2924]], "relaxed_in": "r²SCAN", "starting_structure": "a calculated one from the Alexandria database"}, "values": {"plasma_frequency_eV": 3.15, "rms_fermi_velocity_1e5_m_per_s": 3.62, "resistivity_times_mean_free_path_1e-16_ohm_m2": 19.5, "lowest_plasma_frequency_eV": 1.98, "highest_plasma_frequency_eV": 4.43, "resistivity_times_mean_free_path_along_best_axis_1e-16_ohm_m2": 10.8, "resistivity_times_mean_free_path_along_worst_axis_1e-16_ohm_m2": 42.6}, "ground_state": {"method": "r²SCAN", "program": "dft", "energy_above_hull_meV_per_atom": 29, "magnetic_order": "none"}, "notes_on_the_results": {"notes": ["The plasma frequency is 4.43 eV at 8° from c, 2.48 at 8° from the normal to the bc plane and 1.98 along b, with a root mean square of 3.15. On their own k-mesh, these sums have 0.69 states per eV and atom at the Fermi level.", "The resistivity times λ is 10.8 × 10⁻¹⁶ Ω m² at 11° from c, 26.9 at 11° from the normal to the bc plane and 42.6 along b, with a harmonic mean of 19.5.", "The remaining notes are on the crystal's structure and ground state.", "The crystal lies 29 meV per atom above another structure of this formula, one from OQMD in space group Amm2."]}, "run_times": {"this_property": ["r²SCAN single point with band energies, 5 runs (8 atoms, 240 k-points): from 9 s (bands at 300 k-points) to 17 s (bands at 320 k-points) on 16 vCPUs (AMD EPYC), summing to 68 s.", "BoltzTraP2, band interpolation and Boltzmann transport, 3 runs (8 atoms, 7 bands): from 3 s (112 irreducible k-points) to 5 s (818 irreducible k-points) on 4 vCPUs (AMD EPYC), summing to 12 s.", "Together these used 19 vCPU-minutes."]}}